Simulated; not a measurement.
{"formula": "KMgMoCl6", "space_group": "P-31c", "property": "magnetocrystalline anisotropy and orbital moments", "method": {"name": "r²SCAN with spin–orbit coupling, in the projected form, by second variation", "program": "dft", "known_error": "On insulators with first-row d³ or high-spin d⁵ ions in our tests, it missed the measured anisotropy by up to 0.35 meV per magnetic atom. On eight of those in the DFT code, second variation missed by up to 0.13 meV, which was half of that crystal's measured value, and gave the wrong sign for one with a tiny anisotropy. r²SCAN has no unique form for spins that can tilt. On 60 random magnets with small cells, in the DFT code but with older PAW data and coarser k-meshes, the spin–orbit part in its multicollinear form, which we trust less, differed from the projected form's by a median of 21%, and had the other sign for 6. In the projected form, second variation came within 10% of self-consistent runs for 56 of the 58 of those that had both."}, "notes": ["These values belong to the calculated collinear order, which may well not be the real one, and another order would have others.", "With 4d and 5d ions we have set three insulators against measurements, whose sizes are uncertain by a factor of two or three. For SrRu₂O₆ and NaOsO₃ r²SCAN gave the measured easy axis, but a smaller size, by up to about five times, or fifteen with canting left out. For (NH₄)₂ReF₆, with rubidium standing in for its ammonium, it gave about twice the size that a powder's susceptibility suggests, and the other sign.", "The anisotropy is for 0 K, and includes the dipolar energy. We haven't tested the orbital moments against measurements.", "The remaining notes are on the crystal's structure and ground state.", "r²SCAN+U+rVV10 can choose the wrong magnetic order, or give one to a crystal that really has none."], "caution": "Some of these results are doubtful; see the notes after them.", "values": {"anisotropy_constant_MJ_per_m3": 0.018, "anisotropy_energy_meV_per_magnetic_atom": 0.027, "easy_axis": "c", "direction_is_clear_of_the_known_error": false, "spin_magnetisation_T": 0.14, "orbital_moments_μB": {"spins along c": {"Mo": -0.052, "Cl": 0.002}, "spins along [1 −1 0]": {"Mo": -0.053, "Cl": 0.002}}}, "structure": {"cell": {"a": 6.42, "c": 13.605}, "sites": [["K", "2b", 0, 0, 0], ["Mg", "2c", "1/3", "2/3", 0.25], ["Mo", "2d", "2/3", "1/3", 0.25], ["Cl", "12i", 0.0028, 0.3657, 0.6464]], "relaxed_in": "r²SCAN+U+rVV10 (U = 2.7 eV on Mo)", "starting_structure": "a calculated one from the Alexandria database"}, "ground_state": {"method": "r²SCAN+U+rVV10", "program": "dft", "energy_above_hull_meV_per_atom": 3, "magnetic_order": "ferromagnetic", "kind_of_order_is_decided_in_this_method": false}, "notes_on_the_results": {"notes": ["Spin–orbit coupling is added to the collinear state by second variation. In r²SCAN the spin moments within atomic spheres are Mo 2.09 μB. This calculation leaves out the U, so its moments and gap differ from the ground state's. Without spin–orbit coupling, and on a rough k-mesh, the gap is about 2.6 eV.", "The easy axis comes out as c. Spins at right angles to it, along [1 −1 0], cost 0.0267 meV per magnetic atom more, so K = 0.0176 MJ/m³. K is less than semilocal functionals usually miss by in an insulator, so which direction is easier isn't settled.", "In meV per magnetic atom, the energy along [1 −1 0] less that along c is made of +0.0294 from spin–orbit coupling in second variation and −0.0027 from the dipolar fields between the atoms (without a sample's shape). Half the change in each element's spin–orbit energy is K −0.0004, Mg +0.0002, Mo +0.0162, Cl +0.0142. That splits what two elements cause together equally between them, and would add up to the first part if second order were exact.", "Orbital moments are means over a site's atoms, projected on orthogonalised (Löwdin) atomic orbitals, in second variation, and positive where parallel to the atom's spin.", "The anisotropy field 2|K|/M would be 0.307 T and the hardness 1.03, but no field, magnetic hardness or energy product is given as a value, since K's sign isn't settled.", "The dipolar part is summed over the spin density of the run without spin–orbit coupling. It leaves out each atom's field on itself, taking an atom to be all the points that lie nearest to it. With touching spheres as the atoms, it would be −0.0023 meV per magnetic atom, in place of −0.0027.", "In its projected form, r²SCAN sees the spin density only along the direction that is being tested, so a tilt of the spins away from that direction has no exchange field.", "The finest k-mesh has 256 points, with a smearing of 0.05 eV. The directions are compared by their free energies at that smearing. The PAW data and the cutoff, of 495 eV, are the defaults of the DFT code.", "The remaining notes are on the crystal's structure and ground state.", "The magnetic order is undecided, since the lowest states are too close to rank with confidence.", "The gap in r²SCAN+U+rVV10 may be too narrow, but a U on Mo or W can also open a gap in a crystal that is really a metal."]}, "run_times": {"this_property": ["r²SCAN single point (18 atoms, 32 k-points, spin-polarised): 16 s on 4 vCPUs (Intel Xeon).", "NumPy and SciPy, dipolar sum over the spin density: 22 s on 4 vCPUs (Intel Xeon).", "r²SCAN single point with force-theorem magnetic anisotropy, continued from the converged state, 2 runs (18 atoms, 32 k-points, spin-polarised): 38 s and 1.7 min (256-point k-mesh for the non-self-consistent bands) on 4 vCPUs (Intel Xeon).", "Together these used 12 vCPU-minutes."]}}